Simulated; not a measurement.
{"series": "the reactions of one O vacancy (at O193, a vacancy of O) in a stack of amorphous HfO₂ on amorphous InGa₃Zn₂O₈, by the reagent", "what_changes": "the reagent", "about": "These values are gathered from the members' own records, and the series may have further members that aren't given here. A pair of members is compared in the methods that have both. The methods disagree on it if two put it in opposite orders, each by more than any stated margin, and it's otherwise too close to tell if one is within that margin. Signs are counted likewise. A percentage is null where the mean size is within the margin. Agreement between methods doesn't show that they're right.", "quantities": [{"quantity": "the barrier from the start, in eV", "methods_and_checks": ["Plane-wave PAW DFT, with waves that fade out about a cutoff of 510 eV and end at 561, the one k-point (¼, ¼, ¼) and 0.01 eV of Gaussian smearing. A learned potential proposed each route, and r²SCAN and HSE06 each relaxed its ends and its elastic band, unless a member's note says otherwise. The other hybrids are single points on HSE06's path, and the other functionals on r²SCAN's. Each member has its own lowest route, so the partner atoms can differ, as well as what the series changes. A route has a start and an end. Each is this route's own local minimum, with the reactants or the products side by side, and their lowest form can lie well under it. Against 10 measured activation energies of H₂'s reaction with dangling bonds and of the H's loss, with zero-point terms, HSE06 was 0.35 eV off on average (16% of their size). That missed our marks, but beat predicting no change between like cases. The others' mean misses were: HISS 0.36 eV (17%), r²SCAN 0.39 eV (18%). At the Si and Ge of a channel, its barriers counted from H₂ in the gas were on average 0.33 eV too low (21%), and its energies to free an H atom 0.48 eV too high (18%). Some of the measured barriers count from H₂ dissolved in the oxide, which could move that first error by 0.1 eV (6%) either way. Those are all in Si, SiGe, SiC or SiO₂, and no other material's, passivant's or step's energy was checked."], "members": [{"member": "H that leaves", "note": "The step is H in the O vacancy → the vacancy + H on a nearby anion, in a cell of charge +1. In HSE06 and r²SCAN an atom over 5 Å away moves by over 0.4 Å between the ends, so the energies may include a change in the stack itself. In r²SCAN another route's end, with the products placed otherwise, lies 1.22 eV under this one's, so the barrier from there is that much higher. The two paths differ in whether O67–Hf145 changes, so some of the functionals' spread may come from that.", "HSE06": 1.57, "HISS": 1.72, "r²SCAN": 1.6}, {"member": "a proton that strips its H", "note": "The step is H in the O vacancy + H on a nearby anion → the vacancy + H₂, in a cell of charge +2.", "HSE06": 0.84, "HISS": 0.9, "r²SCAN": 0.71}], "agreement": {"margin": 0.05, "all methods": {"on_each_member's_sign": {"agree": 2, "disagree": 0}, "on_each_pair's_order": {"agree": 1, "disagree": 0}}, "HISS against HSE06": {"on_each_member's_sign": {"agree": 2, "disagree": 0}, "on_each_pair's_order": {"agree": 1, "disagree": 0}, "mean_difference": 0.105, "mean_absolute_difference_as_percent_of_the_mean_size": 8.7, "mean_absolute_difference_in_changes_between_members_as_percent_of_their_mean_size": 12.3}, "r²SCAN against HSE06": {"on_each_member's_sign": {"agree": 2, "disagree": 0}, "on_each_pair's_order": {"agree": 1, "disagree": 0}, "mean_difference": -0.05, "mean_absolute_difference_as_percent_of_the_mean_size": 6.6, "mean_absolute_difference_in_changes_between_members_as_percent_of_their_mean_size": 21.9}}}, {"quantity": "the reverse barrier, in eV", "methods_and_checks": ["Plane-wave PAW DFT, with waves that fade out about a cutoff of 510 eV and end at 561, the one k-point (¼, ¼, ¼) and 0.01 eV of Gaussian smearing. A learned potential proposed each route, and r²SCAN and HSE06 each relaxed its ends and its elastic band, unless a member's note says otherwise. The other hybrids are single points on HSE06's path, and the other functionals on r²SCAN's. Each member has its own lowest route, so the partner atoms can differ, as well as what the series changes. A route has a start and an end. Each is this route's own local minimum, with the reactants or the products side by side, and their lowest form can lie well under it. Against 10 measured activation energies of H₂'s reaction with dangling bonds and of the H's loss, with zero-point terms, HSE06 was 0.35 eV off on average (16% of their size). That missed our marks, but beat predicting no change between like cases. The others' mean misses were: HISS 0.36 eV (17%), r²SCAN 0.39 eV (18%). At the Si and Ge of a channel, its barriers counted from H₂ in the gas were on average 0.33 eV too low (21%), and its energies to free an H atom 0.48 eV too high (18%). Some of the measured barriers count from H₂ dissolved in the oxide, which could move that first error by 0.1 eV (6%) either way. Those are all in Si, SiGe, SiC or SiO₂, and no other material's, passivant's or step's energy was checked."], "members": [{"member": "H that leaves", "note": "The step is H in the O vacancy → the vacancy + H on a nearby anion, in a cell of charge +1. In HSE06 and r²SCAN an atom over 5 Å away moves by over 0.4 Å between the ends, so the energies may include a change in the stack itself. In r²SCAN another route's end, with the products placed otherwise, lies 1.22 eV under this one's, so the barrier from there is that much higher. The two paths differ in whether O67–Hf145 changes, so some of the functionals' spread may come from that.", "HSE06": 0.27, "HISS": 0.31, "r²SCAN": 0.19}, {"member": "a proton that strips its H", "note": "The step is H in the O vacancy + H on a nearby anion → the vacancy + H₂, in a cell of charge +2.", "HSE06": 0.61, "HISS": 0.69, "r²SCAN": 0.54}], "agreement": {"margin": 0.05, "all methods": {"on_each_member's_sign": {"agree": 2, "disagree": 0}, "on_each_pair's_order": {"agree": 1, "disagree": 0}}, "HISS against HSE06": {"on_each_member's_sign": {"agree": 2, "disagree": 0}, "on_each_pair's_order": {"agree": 1, "disagree": 0}, "mean_difference": 0.06, "mean_absolute_difference_as_percent_of_the_mean_size": 13.6, "mean_absolute_difference_in_changes_between_members_as_percent_of_their_mean_size": 11.8}, "r²SCAN against HSE06": {"on_each_member's_sign": {"agree": 2, "disagree": 0}, "on_each_pair's_order": {"agree": 1, "disagree": 0}, "mean_difference": -0.075, "mean_absolute_difference_as_percent_of_the_mean_size": 17.0, "mean_absolute_difference_in_changes_between_members_as_percent_of_their_mean_size": 2.9}}}, {"quantity": "the reaction energy, in eV", "methods_and_checks": ["Plane-wave PAW DFT, with waves that fade out about a cutoff of 510 eV and end at 561, the one k-point (¼, ¼, ¼) and 0.01 eV of Gaussian smearing. A learned potential proposed each route, and r²SCAN and HSE06 each relaxed its ends and its elastic band, unless a member's note says otherwise. The other hybrids are single points on HSE06's path, and the other functionals on r²SCAN's. Each member has its own lowest route, so the partner atoms can differ, as well as what the series changes. A route has a start and an end. Each is this route's own local minimum, with the reactants or the products side by side, and their lowest form can lie well under it. Against 10 measured activation energies of H₂'s reaction with dangling bonds and of the H's loss, with zero-point terms, HSE06 was 0.35 eV off on average (16% of their size). That missed our marks, but beat predicting no change between like cases. The others' mean misses were: HISS 0.36 eV (17%), r²SCAN 0.39 eV (18%). At the Si and Ge of a channel, its barriers counted from H₂ in the gas were on average 0.33 eV too low (21%), and its energies to free an H atom 0.48 eV too high (18%). Some of the measured barriers count from H₂ dissolved in the oxide, which could move that first error by 0.1 eV (6%) either way. Those are all in Si, SiGe, SiC or SiO₂, and no other material's, passivant's or step's energy was checked."], "members": [{"member": "H that leaves", "note": "The step is H in the O vacancy → the vacancy + H on a nearby anion, in a cell of charge +1. In HSE06 and r²SCAN an atom over 5 Å away moves by over 0.4 Å between the ends, so the energies may include a change in the stack itself. In r²SCAN another route's end, with the products placed otherwise, lies 1.22 eV under this one's, so the barrier from there is that much higher. The two paths differ in whether O67–Hf145 changes, so some of the functionals' spread may come from that.", "HSE06": 1.3, "HISS": 1.41, "r²SCAN": 1.41}, {"member": "a proton that strips its H", "note": "The step is H in the O vacancy + H on a nearby anion → the vacancy + H₂, in a cell of charge +2.", "HSE06": 0.23, "HISS": 0.21, "r²SCAN": 0.17}], "agreement": {"margin": 0.05, "all methods": {"on_each_member's_sign": {"agree": 2, "disagree": 0}, "on_each_pair's_order": {"agree": 1, "disagree": 0}}, "HISS against HSE06": {"on_each_member's_sign": {"agree": 2, "disagree": 0}, "on_each_pair's_order": {"agree": 1, "disagree": 0}, "mean_difference": 0.045, "mean_absolute_difference_as_percent_of_the_mean_size": 8.5, "mean_absolute_difference_in_changes_between_members_as_percent_of_their_mean_size": 12.1}, "r²SCAN against HSE06": {"on_each_member's_sign": {"agree": 2, "disagree": 0}, "on_each_pair's_order": {"agree": 1, "disagree": 0}, "mean_difference": 0.025, "mean_absolute_difference_as_percent_of_the_mean_size": 11.1, "mean_absolute_difference_in_changes_between_members_as_percent_of_their_mean_size": 15.9}}}]}